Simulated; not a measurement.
{"formula": "Ta4WC5", "space_group": "R-3m", "property": "orbital make-up of the electronic states", "method": {"name": "r²SCAN, with Löwdin's projections of the states", "program": "our DFT code", "known_error": "In our tests on 61 crystals, our DFT code and VASP agreed within 0.05 eV on a centre and 1 point on a share nine times in ten, but another choice of orbitals often changes a share by 10 to 60% of itself, and typically moves a centre by 0.1 eV, or by 0.3 for an early metal's d and 0.7 for a metal's p."}, "notes": ["Our DFT code projects the states on free atoms' orbitals, made orthogonal by Löwdin's method, and our own script averages over energy, so counts and shares are approximate.", "A shell's centre is the mean energy of the middle 80% of its filled states, over all its element's atoms, and its marks are the means around their 10% and 90% points. Its count includes its share of the bonds, so a formally empty shell has one too.", "Energies are from the Fermi level, and states are counted down to −17 eV. A shell may have gaps between its marks, so its centre is a mean and needn't be a level. Weight in a distant band can pull a mark far out, and the centre too.", "Densities of states are of both spins, and are converged to about 5%, except beside narrow peaks and in dips. Those at the Fermi level are averaged over about 0.1 eV, so beside a steep edge they take in its tail.", "The rest of the states lies in shells that aren't named, such as most elements' outer s, or in no orbital, as between the atoms. Most metals' empty p shells aren't projected on, so their neighbours' counts and shares take in part of that weight.", "These states are calculated without spin–orbit coupling, which would split Ta 5d and W 5d."], "values": {"filled_shells": {"Ta 5d": {"electrons_per_atom": 3.7, "centre_eV": null, "lower_mark_eV": null, "upper_mark_eV": -1.1}, "W 5d": {"electrons_per_atom": 4.6, "centre_eV": null, "lower_mark_eV": null, "upper_mark_eV": -0.8}, "C 2p": {"electrons_per_atom": 3.4, "centre_eV": -5.24, "lower_mark_eV": -7.6, "upper_mark_eV": -2.1}}, "states_at_the_fermi_level_per_eV_per_atom": 0.35, "mean_states_per_eV_per_atom_in_ranges_from_the_fermi_level": {"−1.5 to 0 eV": 0.28, "−0.3 to 0 eV": 0.33, "0 to 0.3 eV": 0.35, "0 to 1.5 eV": 0.44}, "shares_at_the_fermi_level_percent": {"Ta 5d": 54, "C 2p": 22, "W 5d": 19, "the rest": 5}, "states_at_the_fermi_level_per_eV_per_atom_of_its_element": {"Ta 5d": 0.48, "W 5d": 0.68, "C 2p": 0.15}}, "structure": {"cell": {"a": 3.141, "c": 38.456}, "sites": [["Ta", "6c", 0, 0, 0.2003], ["Ta", "6c", 0, 0, 0.3993], ["W", "3a", 0, 0, 0], ["C", "3b", 0, 0, 0.5], ["C", "6c", 0, 0, 0.0992], ["C", "6c", 0, 0, 0.3011]], "relaxed_in": "r²SCAN", "starting_structure": "a calculated one from the Alexandria database"}, "ground_state": {"method": "r²SCAN", "program": "our DFT code", "energy_above_hull_meV_per_atom": 94, "magnetic_order": "none"}, "notes_on_the_results": {"notes": ["Part of Ta 5d lies far down, among the s bands, which pull its lower mark down to −11.4 eV, and can pull its centre too, which comes out at −5.31 eV, so neither is given as a value.", "Part of W 5d lies far down, among the s bands, which pull its lower mark down to −10.7 eV, and can pull its centre too, which comes out at −5.05 eV, so neither is given as a value.", "Within 1.5 eV of the Fermi level the density of states, per eV and atom and averaged over about 0.1 eV, is highest (0.57) at +1.25 eV. Within 1.5 eV of the Fermi level it is lowest (0.21) at the lower end of that range."]}, "run_times": {"this_property": ["Our DFT code, r²SCAN single point with density of states (10 atoms, 13×13×13 k-mesh, 24×24×24 k-mesh for the density of states): 78 s on 16 vCPUs (Intel Xeon)."]}}